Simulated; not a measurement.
{"formula": "MnSn3Br6Cl2", "space_group": "C2/m", "property": "magnetic ground state among collinear orders", "method": {"name": "r²SCAN+U+rVV10 (U = 1.7 eV on Mn)", "program": "dft", "known_error": "On oxides and halides with a U in our tests, it told rightly whether a magnet has a net moment or is an antiferromagnet in 158 of 184, missed measured ordered moments by 0.3 μB on average, and gave an order to 10 of 11 that really have none. Its competing phases and elements may have used any of our builds. Put on one zero, their energies agreed within 0.13 meV per atom in nine of ten, but about one magnetic run in fifty ended in another state."}, "notes": ["The moments are spins alone, and a site's is that within a sphere whose radius is about 0.4 of its atom's shortest bond.", "The values with spin–orbit coupling rest on a further run, with no atom moved and the spins started along c. All the others leave it out.", "In our tests on five chlorides and bromides, the gap in r²SCAN with a U was up to 1.5 eV too narrow."], "caution": "Some of these results are doubtful; see the notes after them.", "values": {"magnetic_order": "antiferromagnetic", "kind_of_order_is_decided_in_this_method": true, "net_moment_μB_per_formula_unit": 0.0, "site_moments_μB": {"Mn": [4.56, -4.56]}, "with_spin_orbit": {"sizes_of_spin_moments_μB": {"Mn": 4.56}}, "without_it_on_the_same_k_points": {"sizes_of_spin_moments_μB": {"Mn": 4.56}}, "list_of_orders": [{"order": "the ground state's order (spins opposed in all of the Mn–Mn pairs at 6.35 Å, none at 8.20 Å and all at 8.30 Å)", "energy_meV_per_magnetic_atom": -1.4}, {"order": "spins opposed in all of the Mn–Mn pairs at 6.35 Å, none at 8.20 Å and none at 8.30 Å", "energy_meV_per_magnetic_atom": -1.1}, {"order": "spins opposed in none of the Mn–Mn pairs at 6.35 Å, all at 8.20 Å and half at 8.30 Å", "energy_meV_per_magnetic_atom": -1.0}, {"order": "spins opposed in all of the Mn–Mn pairs at 6.35 Å, all at 8.20 Å and half at 8.30 Å", "energy_meV_per_magnetic_atom": -0.5}, {"order": "parallel spins", "energy_meV_per_magnetic_atom": 0}]}, "structure": {"cell": {"a": 14.438, "b": 8.205, "c": 6.354, "beta": 92.74}, "sites": [["Mn", "2a", 0, 0, 0], ["Sn", "2d", 0, 0.5, 0.5], ["Sn", "4e", 0.25, 0.25, 0], ["Br", "4i", 0.1449, 0, 0.7491], ["Br", "8j", 0.0817, 0.2359, 0.2455], ["Cl", "4i", 0.3297, 0, 0.2608]], "relaxed_in": "r²SCAN+U+rVV10 (U = 1.7 eV on Mn)", "starting_structure": "a calculated one from the Alexandria database"}, "ground_state": {"method": "r²SCAN+U+rVV10", "program": "dft", "energy_above_hull_meV_per_atom": 77}, "notes_on_the_results": {"notes": ["By their coarse meshes of k-points, the list's energies can be several meV off.", "Spins are opposed in all of the Mn–Mn pairs at 6.35 Å and in none at 8.20 Å. With its spins parallel, the net moment is 5.00 μB per formula unit, which counts the spin outside the spheres too.", "This is the lowest state found from six collinear starts. The list's distances and energies, per Mn, are from rougher runs with fewer k-points, on the structure relaxed from parallel spins. With the full k-points, and relaxed only where that promised a gain, this state lies 1.4 meV per Mn below parallel spins. Relaxing this order promised next to no gain, so its structure is the one to which the parallel start relaxed. The list leaves out further states, from −0.4 up."]}}